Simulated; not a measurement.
{"formula": "Li3SrOsN3", "space_group": "R-3", "property": "a calculation that gave no result", "of": {"calculation": "a fit to the energies of spin orders", "settings": {"transition": "Néel"}}, "method": {"name": "a fit to the energies of spin orders, for the crystal as relaxed in r²SCAN", "program": "The DFT code for the ground state"}, "notes": ["The remaining notes are on the crystal's structure and ground state.", "The magnetic orders were compared without spin–orbit coupling, which is strong on Os, and can change which is lowest.", "r²SCAN can choose the wrong magnetic order, or give one to a crystal that really has none."], "caution": "Some of these results are doubtful; see the notes after them.", "structure": {"cell": {"a": 5.874, "c": 19.557}, "sites": [["Li", "18f", 0.0246, 0.3934, 0.3686], ["Sr", "6c", 0, 0, 0.1624], ["Os", "6c", 0, 0, 0.4387], ["N", "18f", 0.0041, 0.3072, 0.5935]], "relaxed_in": "r²SCAN", "starting_structure": "a calculated one, made by putting other elements into a structure from the Materials Project or the Crystallography Open Database and relaxing it with the learned potential PET-OMat"}, "ground_state": {"method": "r²SCAN", "program": "dft", "energy_above_hull_meV_per_atom": 20, "magnetic_order": "antiferromagnetic"}, "notes_on_the_results": {"notes": ["Those differ slightly, which adds to the error of any difference between the runs, and can by itself fail a check.", "The calculation in r²SCAN gave no ordering temperature. The couplings were to be fitted to the energies of collinear orders. 12 runs were made, in cells of up to 32 atoms, of which 5 are left out, for moments that changed their sizes or directions. The k-meshes have 50 to 100 points. That leaves too few to fix the couplings, so there are no values. Spins that turn over or change size with their order don't follow a Heisenberg model.", "The remaining notes are on the crystal's structure and ground state.", "Calculated moments can open a gap as narrow as this crystal's in one that is really a metal, as r²SCAN's do in TaSe₂, though a real gap may also be wider."]}, "run_times": {"this_calculation": ["r²SCAN single point, 12 runs (32 atoms, spin-polarised): from 11 s (50 k-points) to 37 s (60 k-points) on 16 vCPUs (Intel Xeon), summing to 4.1 min.", "r²SCAN single point, 2 runs (16 atoms, 100 k-points, spin-polarised): 19 to 35 s each on 4 vCPUs (Intel Xeon).", "r²SCAN single point (16 atoms, 100 k-points, spin-polarised): 89 s on 4 vCPUs (Intel Xeon).", "r²SCAN single point (32 atoms, 50 k-points, spin-polarised): 64 s on 16 vCPUs (Intel Xeon).", "Together these used 92 vCPU-minutes."]}}